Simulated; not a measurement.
{"formula": "La4CoSb", "space_group": "P2_1/m", "property": "a calculation that gave no result", "of": {"calculation": "the spins' linear response", "settings": {"transition": "Néel", "functional": "r2SCAN"}}, "method": {"name": "the spins' linear response, for the crystal as relaxed in r²SCAN", "program": "dft"}, "notes": ["The remaining notes are on the crystal's structure and ground state.", "r²SCAN puts the magnetic metals Cr, Fe and Co too low in energy beside many of their compounds, so one that has been made can seem unstable, most of all where that element is among its competing phases."], "caution": "The crystal's structure or ground state is in some doubt; see the notes after the results.", "structure": {"cell": {"a": 6.36, "b": 7.049, "c": 8.452, "beta": 97.88}, "sites": [["La", "2e", 0.0712, 0.25, 0.0574], ["La", "2e", 0.8332, 0.25, 0.611], ["La", "4f", 0.4081, 0.4983, 0.7884], ["Co", "2e", 0.6446, 0.25, 0.9286], ["Sb", "2e", 0.2784, 0.25, 0.4419]], "relaxed_in": "r²SCAN", "starting_structure": "a calculated one from the Alexandria database"}, "ground_state": {"method": "r²SCAN", "program": "dft", "energy_above_hull_meV_per_atom": 79, "magnetic_order": "antiferromagnetic"}, "notes_on_the_results": {"notes": ["The calculation in r²SCAN gave no ordering temperature. The response couldn't be completed, as happens where a moment dies on the finer mesh or the state is unstable, so there are no values.", "The remaining notes are on the crystal's structure and ground state.", "Only some starts reach its moments, and DFT often gives such a metal moments that the real one lacks, so this one's may not be real."]}, "run_times": {"this_calculation": ["r²SCAN single point (12 atoms, 40 k-points, spin-polarised, light settings): 69 s on 4 vCPUs (Intel Xeon).", "r²SCAN single point with exchange couplings, stopped by an error (12 atoms, 240 k-points, spin-polarised): 5.3 min on 16 vCPUs (AMD EPYC).", "Together these used 90 vCPU-minutes."]}}